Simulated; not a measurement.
{"formula": "HfSnSi2O7", "space_group": "C2", "property": "second-order optical susceptibility", "method": {"name": "r²SCAN perturbation theory to third order, for the electrons at low frequency with the ions held", "program": "The DFT code, with our own scripts for the figures over directions", "known_error": "In our tests on 17 crystals with gaps over 1.5 eV in r²SCAN, a main entry was typically 15% from the one measured with infrared light and at worst 3 times it, in NaNO₂, and small entries were far rougher."}, "notes": ["The response has local fields but no excitons, and keeps r²SCAN's own gap, which is about 3.4 eV on its k-mesh, though a mesh can miss the band edges.", "d is half of χ⁽²⁾, in Voigt's notation with x along a, y along b and z normal to both. Symmetry, and Kleinman's at low frequency, gives the entries that aren't listed, and all change sign in the inverted crystal.", "A powder's d is Kurtz and Perry's root mean square over orientations, which ignores phase matching. The largest d is a size, without its sign.", "Miller's ratio is the powder's d over the cube of the mean linear susceptibility.", "Where a cation has a lone pair, as Pb, Bi and Sn can, r²SCAN can greatly overstate the polar distortion, as it did in PbTiO₃ and Sn₂P₂S₆.", "The values leave out spin–orbit coupling.", "The remaining notes are on the crystal's structure and ground state.", "The gap in r²SCAN is typically 20 to 30% too narrow, by our tests."], "structure": {"cell": {"a": 7.013, "b": 8.667, "c": 4.661, "beta": 100.49}, "sites": [["Hf", "2a", 0, 0, 0], ["Sn", "2a", 0, 0.3931, 0], ["Si", "4c", 0.2111, 0.6812, 0.428], ["O", "2b", 0, 0.6268, 0.5], ["O", "4c", 0.1373, 0.1926, 0.2632], ["O", "4c", 0.1808, 0.8404, 0.2381], ["O", "4c", 0.2081, 0.0447, 0.7575]], "relaxed_in": "r²SCAN", "starting_structure": "a calculated one from the Open Quantum Materials Database"}, "values": {"powder_d_pm_per_V": 2.1, "largest_d_with_pump_and_harmonic_polarised_alike_pm_per_V": 3.91, "light_polarised_for_that_d": "along b", "d_pm_per_V": {"d22": 3.91, "d14": -1.07, "d23": 1.05, "d16": -0.38}, "refractive_indices_for_light_polarised": {"at θ = 1° from z and φ = 180° from x": 1.893, "along b": 1.963, "along a": 2.008}, "miller_ratio_pm_per_V": 0.093}, "ground_state": {"method": "r²SCAN", "program": "dft", "energy_above_hull_meV_per_atom": 97, "magnetic_order": "none"}, "run_times": {"this_property": ["r²SCAN DFPT Raman tensors and χ⁽²⁾ with their ground state (11 atoms, 36 k-points, 80-point k-mesh for the density and further k-points of its own for the field's response): 56 s on 16 vCPUs (AMD EPYC)."]}}